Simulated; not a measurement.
{"formula": "CsCa(CO3)F", "space_group": "P-62m", "property": "piezoelectric response", "method": {"name": "r²SCAN, from the Berry phases and stresses of strained cells, the Born charges and the vibrations at Γ, at 0 K", "program": "dft", "known_error": "In our tests of r²SCAN on three crystals like wurtzite, d₃₃ was 2 to 20% from the measured one, and a soft crystal's coefficients, or those whose electrons' and atoms' parts largely cancel, can be much further off."}, "notes": ["The coefficients are the independent ones of one domain, in Voigt's notation, with x along a and y in the plane of a and b. e is for a held strain, and d for a free crystal. Both change sign in the inverted crystal.", "The remaining notes are on the crystal's structure and ground state.", "The gap in r²SCAN is typically 20 to 30% too narrow, by our tests."], "caution": "Some of these results are doubtful; see the notes after them.", "values": {"largest_longitudinal_e_C_per_m2": 0.01, "largest_longitudinal_d_pC_per_N": 0.1, "largest_shear_d_pC_per_N": 0.3, "size_of_hydrostatic_d_pC_per_N": 0.0, "largest_longitudinal_g_mV_m_per_N": 2.1, "largest_thickness_coupling_k2_percent": 0.0, "largest_shear_thickness_coupling_k2_percent": 0.0, "largest_clamped_film_e31f_C_per_m2": 0.01, "largest_harvesting_figure_GPa": 0.0, "e_C_per_m2": {"e11": 0.01}, "d_pC_per_N": {"d11": 0.1}, "elastic_constants_GPa": {"C11": 99.9, "C12": 38.1, "C13": 30.0, "C33": 95.1, "C44": 22.7}}, "structure": {"cell": {"a": 9.282, "c": 4.549}, "sites": [["Cs", "3f", 0.279, 0, 0], ["Ca", "3g", 0.6135, 0, 0.5], ["C", "1b", 0, 0, 0.5], ["C", "2d", "1/3", "2/3", 0.5], ["O", "3g", 0.8614, 0, 0.5], ["O", "6k", 0.2068, 0.5183, 0.5], ["F", "3f", 0.6158, 0, 0]], "relaxed_in": "r²SCAN", "starting_structure": "a measured one from the Crystallography Open Database"}, "ground_state": {"method": "r²SCAN", "program": "dft", "energy_above_hull_meV_per_atom": 0, "magnetic_order": "none"}, "notes_on_the_results": {"notes": ["The longitudinal e is largest in size along a, at +0.01 C/m². Of that, −0.14 comes from the electrons with the atoms held, and +0.15 from the atoms' shifts, to which the vibration at 251 cm⁻¹ (66% Ca and 28% O, by kinetic energy) gives +0.20.", "A plate's most nearly longitudinal thickness vibration has a coupling k² of under 0.1%, however the plate is cut. A shear thickness vibration's k² is under 0.1% in any cut.", "In a film that its substrate holds in the plane, the transverse coefficient e₃₁,f, which is the charge on its faces for a stretch in the plane, is up to 0.01 C/m² in size, with the film's normal along a. The harvesting figure e₃₁,f²/ε is under 0.1 GPa.", "In size, the largest longitudinal d is 0.1 pC/N, along a. The largest voltage coefficient g of a plate with electrodes on its faces, which is d over the free crystal's permittivity, both along its normal, is 2.1 mV m/N, along a. The largest shear coefficient of any cut is 0.3 pC/N in size, with the field along the lattice's [1 −1 0], and the shear in a plane that contains the field. The crystal isn't polar, so an equal pressure on all sides gives no polarisation.", "No total e here reaches 0.1 C/m², and two programs' values can differ by 0.02 C/m², so e and the figures that follow from it are rough."]}, "run_times": {"this_property": ["r²SCAN DFPT Γ-point phonons, permittivity and Born charges with their ground state (21 atoms, 45 k-points, further k-points of its own for the field's response): 42 s on 16 vCPUs (AMD EPYC).", "r²SCAN single point with Berry-phase polarisation, 5 runs (21 atoms, 54 k-points): 11 to 17 s each on 4 vCPUs (AMD EPYC), summing to 68 s.", "Together these used 16 vCPU-minutes."]}}